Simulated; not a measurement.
{"title": "First ligand exchange, on α-quartz SiO₂(0001) with 9.7 geminal silanols per nm²: AlMe₃ monomer binds at O–H and loses Me as CH₄", "sort": "first ligand exchange", "process": "Steps of this sort occur in a precursor's half-cycle of atomic layer deposition. These molecules and this surface are one of many combinations that were calculated for comparison, and need not be a working process.", "equation": "O–H* + AlMe₃ → O–AlMe₂* + CH₄", "notation": "A star marks what is bound to the surface. Me is methyl. AlMe₃ arrives as a monomer. Such compounds can form dimers or chains, and the energies leave out what it takes to part those.", "surface": "α-quartz SiO₂(0001) with 9.7 geminal silanols per nm²", "molecules": ["AlMe₃, trimethylaluminium (TMA)", "CH₄, methane"], "series": [{"series": "on several surfaces: AlMe₃ monomer binds at X–H and loses Me as CH₄", "what_changes": "the surface", "here": "α-quartz SiO₂(0001) with 9.7 geminal silanols per nm²"}, {"series": "on α-quartz SiO₂(0001) with 9.7 geminal silanols per nm²: MMe₃ binds at O–H and loses Me as CH₄", "what_changes": "the central atom M", "here": "Al (monomer)"}], "method": {"slab": "The slab was cut from the bulk crystal, with five planes of Si. Its lowest layers are held at the bulk's places, and their cut bonds are capped with OH. Its top was annealed with the learned potential PET-MAD-S 1.6, and r²SCAN+rVV10 then chose among several forms. The cell has r²SCAN+rVV10's own lattice constants. For this record DFT relaxed all but the 56 held atoms of the slab's 147 (Si₃₅H₂₈O₈₄), in a periodic cell of 12.88 by 12.88 Å at 120° (1.44 nm²) that is 25 Å high.", "dft": "Plane-wave PAW DFT in our DFT code, with a cutoff of 540 eV (around which the plane waves fade out), the Γ point alone, Gaussian smearing of 0.01 eV and a dipole correction. Each gas is one molecule in a box, at the same cutoff. Structures were converged on r²SCAN+rVV10's own forces, to 0.03 eV/Å unless a doubt says otherwise, by our optimiser, in which a learned potential only chooses the next point. Each energy is then a single point with a search for lower electronic states, magnetic ones included. The values in HSE06-D3(BJ), rev-vdW-DF2, RPBE and ωB97M-V are such single points on r²SCAN+rVV10's structures, and not those methods' own minima or saddles. RPBE has no dispersion term, so can put a state that dispersion binds, as it does a large adsorbed molecule, far too high.", "search": "Paths were searched with the potential PET-MAD (PET-MAD-S 1.6, learned from r²SCAN without spin), with D3(BJ) added. From 16 choices of reacting atoms it relaxed 207 poses with the bonds half made, tried to climb from 32 of them to saddles, and drove the bonds from 20 other starts, and found 40 paths, repeats included. The choices were of these sorts: at an OH bonded to one Si, with that group's own hydrogen; at an OH bonded to one Si, with the proton of a neighbour, an OH bonded to one Si; at an OH bonded to one Si, with that group's own hydrogen, from a start that also touches an OH bonded to one Si. A second learned potential made 181 further searches for saddles and relaxed 200 poses of the adsorbed gas. 9 of the lowest paths were then tried in DFT. The record gives one that runs downhill from the gas if there is one, and otherwise the lowest, preferring those without side reactions. Each saddle has a negative curvature in DFT, and was followed down on both sides. A lower path, or another reaction altogether, may exist. Any barrier between the gas and the path's start wasn't searched for in DFT.", "clusters": "A value “on a cluster” is the slab's in ωB97M-V, plus the named method's less ωB97M-V's on C3H13AlO4Si, which is cut from each structure around the reacting atoms, with H on its 2 cut bonds. A gas is its own cluster. Those runs are our DFT code's, all-electron and scalar-relativistic, with the functionals in x2c-TZVPPall with added diffuse functions, and with no counterpoise correction. CCSD(T) is on restricted Hartree–Fock orbitals, with a frozen core and frozen natural orbitals, in x2c-TZVPPall, and MP2 adds the step to x2c-QZVPPall with diffuse functions, without extrapolating. Whatever the cluster leaves out, such as most of a molecule's binding by dispersion, stays the hybrid's. As a test of the cut, the change from r²SCAN+rVV10 to ωB97M-V in the barrier differs by 0.00 eV between cluster and slab, or 1% of that value.", "zero_point_terms": "They are harmonic, from the vibrations of 18 atoms at and around the reacting bonds, with all the others held. Each is for r²SCAN+rVV10's own states, and needn't suit a method whose value is between others.", "warnings": "The optimiser's points go through the program's interface for dynamics, which can warn of a trajectory's energy whenever the search jumps to an unrelated structure. A real change of electronic state at a given structure shows against its single point, and is then listed as a doubt."}, "known_errors": ["This sort of step missed our check against measurements. Against 4 measured apparent activation energies, of silanes with silica's OH and of water with Al–CH₃, with zero-point terms added, r²SCAN+rVV10 was off by 0.27 eV on average (31% of their mean size), and too low in 2. On the same structures the error was 0.26 eV (30%) in HSE06-D3(BJ), 0.28 eV (33%) in rev-vdW-DF2, 0.48 eV (56%) in RPBE. Of 5 differences over 0.3 eV between those cases, r²SCAN+rVV10 had the right sign in 3, and was off by 0.45 eV (55%) on average. One reference was measured in supercritical CO₂, and one is our slope through two measured rates. No barrier of a metal precursor, or on a nitride, was checked. As a rough test of energies, one molecule's ligand exchanges in r²SCAN+rVV10 released this share of a whole cycle's measured heat, which includes the film's condensation: 72% for Al₂O₃.", "In 97 random steps of this kind, searched with one potential, a second search with twice the tries found a path more than 0.1 eV lower, or one with no barrier, in 16, where barriers averaged 0.9 eV. Three slower ones hadn't ended, and neither search can find a mechanism that wasn't among its routes.", "On our structures, mostly of non-metals, VASP's single points repeated 133 of r²SCAN+rVV10's barriers to 0.008 eV on average (1% of their mean size), and 159 reaction energies to 0.012 eV (1%). A finer k-mesh moved such values by under 0.01 eV on average (under 1%), and by 0.17 eV at most.", "Energies are electronic ones, extrapolated to no smearing, with no zero-point, thermal or entropy terms and no spin–orbit coupling. They hold for this slab and coverage, and the slab's size wasn't varied for this case."], "reacting_bonds": {"site_and_mechanism": "at an OH bonded to one Si, with that group's own hydrogen, from a start that also touches an OH bonded to one Si", "bonds_to_form": ["H131–C149", "Al148–O124"], "bonds_to_break": ["O124–H131", "Al148–C149"], "pairs_that_the_search_drew_together": ["Al148–O137"]}, "outcome": "One saddle was found on the path.", "values": [{"quantity": "barrier", "definition": "The energy of the saddle less that of the path's start.", "eV": {"r²SCAN+rVV10": 0.6, "CCSD(T) on a cluster": 0.83, "HSE06-D3(BJ)": 0.62, "rev-vdW-DF2": 0.52, "RPBE": 0.37, "ωB97M-V": 0.8}, "agreement": "The slab's 4 methods with dispersion span 0.28 eV, or 47% of r²SCAN+rVV10's value.", "zero_point_term_to_add_eV": {"r²SCAN+rVV10": -0.09}}, {"quantity": "saddle's energy from the gas", "definition": "The energy of the saddle less that of the reactants apart. It's negative where the saddle lies below the gas's level.", "eV": {"r²SCAN+rVV10": -0.45, "CCSD(T) on a cluster": -0.16, "HSE06-D3(BJ)": -0.39, "rev-vdW-DF2": -0.32, "RPBE": 0.47, "ωB97M-V": -0.19}, "agreement": "The slab's 4 methods with dispersion agree on the sign, and span 0.26 eV, or 58% of r²SCAN+rVV10's value. RPBE, without dispersion, has the opposite sign to r²SCAN+rVV10.", "zero_point_term_to_add_eV": {"r²SCAN+rVV10": -0.03}}, {"quantity": "reverse barrier", "definition": "The energy of the saddle less that of the path's end.", "eV": {"r²SCAN+rVV10": 1.77, "CCSD(T) on a cluster": 2.02, "HSE06-D3(BJ)": 1.8, "rev-vdW-DF2": 1.74, "RPBE": 1.86, "ωB97M-V": 1.96}, "agreement": "The slab's 4 methods with dispersion span 0.22 eV, or 12% of r²SCAN+rVV10's value.", "zero_point_term_to_add_eV": {"r²SCAN+rVV10": -0.09}}, {"quantity": "largest rise", "definition": "Each method's own largest rise from one state to a later one, between the reactants and the products, among the states that it calculated. In r²SCAN+rVV10 it's from the path's start to the saddle.", "eV": {"r²SCAN+rVV10": 0.6, "CCSD(T) on a cluster": 0.83, "HSE06-D3(BJ)": 0.62, "rev-vdW-DF2": 0.52, "RPBE": 0.47, "ωB97M-V": 0.8}, "agreement": "The slab's 4 methods with dispersion span 0.28 eV, or 47% of r²SCAN+rVV10's value.", "zero_point_term_to_add_eV": {"r²SCAN+rVV10": -0.09}}, {"quantity": "adsorption energy", "definition": "The energy of the path's start less that of the reactants apart. It's negative where the gas binds, before it reacts. Only places near the reacting sites were searched.", "eV": {"r²SCAN+rVV10": -1.05, "CCSD(T) on a cluster": -1.0, "HSE06-D3(BJ)": -1.01, "rev-vdW-DF2": -0.83, "RPBE": 0.09, "ωB97M-V": -0.99}, "agreement": "The slab's 4 methods with dispersion agree on the sign, and span 0.22 eV, or 21% of r²SCAN+rVV10's value. RPBE, without dispersion, has the opposite sign to r²SCAN+rVV10.", "zero_point_term_to_add_eV": {"r²SCAN+rVV10": 0.07}}, {"quantity": "reaction energy", "definition": "The energy of the products apart less that of the reactants apart. It's negative where the step releases energy. The surface after was relaxed from this path's end, and may not be in its lowest form.", "eV": {"r²SCAN+rVV10": -2.02, "CCSD(T) on a cluster": -1.99, "HSE06-D3(BJ)": -2.0, "rev-vdW-DF2": -1.9, "RPBE": -1.54, "ωB97M-V": -1.95}, "agreement": "The slab's 4 methods with dispersion agree on the sign, and span 0.12 eV, or 6% of r²SCAN+rVV10's value. RPBE, without dispersion, has the same sign as r²SCAN+rVV10.", "zero_point_term_to_add_eV": {"r²SCAN+rVV10": 0.02}}, {"quantity": "reaction energy to the lowest product found", "definition": "The same equation's energy, to the lowest product of a separate search over sites and conformers, which a learned potential proposed and DFT relaxed. No path to that product was calculated. This case's series take this value. Its route or site, before it relaxed: at an OH bonded to one Si, with that group's own hydrogen. In it O137 is bonded to Si89 and Al148; Al148 is bonded to O137, O123, C149 and C157.", "eV": {"r²SCAN+rVV10": -2.87, "HSE06-D3(BJ)": -2.78, "rev-vdW-DF2": -2.64, "RPBE": -1.98, "ωB97M-V": -2.83}, "agreement": "The slab's 4 methods with dispersion agree on the sign, and span 0.23 eV, or 8% of r²SCAN+rVV10's value. RPBE, without dispersion, has the same sign as r²SCAN+rVV10."}, {"quantity": "reaction energy before anything leaves", "definition": "The energy of the path's end less that of the reactants apart.", "eV": {"r²SCAN+rVV10": -2.21, "CCSD(T) on a cluster": -2.19, "HSE06-D3(BJ)": -2.18, "rev-vdW-DF2": -2.06, "RPBE": -1.39, "ωB97M-V": -2.15}, "agreement": "The slab's 4 methods with dispersion agree on the sign, and span 0.15 eV, or 7% of r²SCAN+rVV10's value. RPBE, without dispersion, has the same sign as r²SCAN+rVV10.", "zero_point_term_to_add_eV": {"r²SCAN+rVV10": 0.06}}, {"quantity": "desorption energy of what leaves", "definition": "The energy of the products apart less that of the path's end. It includes the surface's relaxation afterwards, and no barrier to it was searched for.", "eV": {"r²SCAN+rVV10": 0.19, "CCSD(T) on a cluster": 0.19, "HSE06-D3(BJ)": 0.18, "rev-vdW-DF2": 0.16, "RPBE": -0.15, "ωB97M-V": 0.19}, "agreement": "The slab's 4 methods with dispersion agree on the sign, and span 0.03 eV, or 16% of r²SCAN+rVV10's value. RPBE, without dispersion, has the opposite sign to r²SCAN+rVV10.", "zero_point_term_to_add_eV": {"r²SCAN+rVV10": -0.03}}], "rate_constants": {"about": "log₁₀ of rates in s⁻¹ over one saddle at one site, by harmonic transition-state theory. Each takes its method's energies, and r²SCAN+rVV10's quantum vibrations of the atoms that the zero-point terms cover, with those under 50 cm⁻¹ raised to that. The spread is that of the methods with dispersion. It isn't the whole error, since tunnelling, other paths, anharmonic motion and the other atoms' entropy are left out. None is given where a barrier is too low for the theory, or from a molecule that the method binds by under 3kT. They haven't been checked against measurements, and aren't rates of growth or etching.", "tables": [{"of": "From the gas over the saddle. It's for a free site and an ideal gas at 1 Torr, and holds while adsorbed molecules mostly desorb again. None is given where they would mostly fill the site.", "rates": [{"celsius": 100, "log10_per_second": {"r²SCAN+rVV10": null, "CCSD(T) on a cluster": 1.5, "HSE06-D3(BJ)": 4.5, "rev-vdW-DF2": 3.6, "RPBE": -7.0, "ωB97M-V": 1.9}}, {"celsius": 200, "log10_per_second": {"r²SCAN+rVV10": 4.0, "CCSD(T) on a cluster": 1.0, "HSE06-D3(BJ)": 3.3, "rev-vdW-DF2": 2.6, "RPBE": -5.7, "ωB97M-V": 1.2}, "spread_in_decades": 3.0}, {"celsius": 300, "log10_per_second": {"r²SCAN+rVV10": 3.1, "CCSD(T) on a cluster": 0.6, "HSE06-D3(BJ)": 2.6, "rev-vdW-DF2": 2.0, "RPBE": -4.9, "ωB97M-V": 0.8}, "spread_in_decades": 2.5}, {"celsius": 400, "log10_per_second": {"r²SCAN+rVV10": 2.5, "CCSD(T) on a cluster": 0.4, "HSE06-D3(BJ)": 2.1, "rev-vdW-DF2": 1.6, "RPBE": -4.3, "ωB97M-V": 0.6}, "spread_in_decades": 2.1}]}, {"of": "From the path's start over the saddle. The molecule can desorb instead, so this doesn't rank gases by how readily they react.", "rates": [{"celsius": 100, "log10_per_second": {"r²SCAN+rVV10": 5.5, "CCSD(T) on a cluster": 2.4, "HSE06-D3(BJ)": 5.3, "rev-vdW-DF2": 6.7, "RPBE": null, "ωB97M-V": 2.9}, "spread_in_decades": 4.3}, {"celsius": 200, "log10_per_second": {"r²SCAN+rVV10": 7.0, "CCSD(T) on a cluster": 4.5, "HSE06-D3(BJ)": 6.8, "rev-vdW-DF2": 7.9, "RPBE": null, "ωB97M-V": 4.9}, "spread_in_decades": 3.4}, {"celsius": 300, "log10_per_second": {"r²SCAN+rVV10": 7.9, "CCSD(T) on a cluster": 5.9, "HSE06-D3(BJ)": 7.7, "rev-vdW-DF2": 8.7, "RPBE": null, "ωB97M-V": 6.2}, "spread_in_decades": 2.8}, {"celsius": 400, "log10_per_second": {"r²SCAN+rVV10": 8.6, "CCSD(T) on a cluster": 6.9, "HSE06-D3(BJ)": 8.4, "rev-vdW-DF2": 9.2, "RPBE": null, "ωB97M-V": 7.1}, "spread_in_decades": 2.3}]}, {"of": "Backwards from the path's end over the saddle. The molecule can desorb instead, so this doesn't rank gases by how readily they react.", "rates": [{"celsius": 100, "log10_per_second": {"r²SCAN+rVV10": -12.4, "CCSD(T) on a cluster": -15.8, "HSE06-D3(BJ)": -12.8, "rev-vdW-DF2": -12.0, "RPBE": null, "ωB97M-V": -14.9}, "spread_in_decades": 3.8}, {"celsius": 200, "log10_per_second": {"r²SCAN+rVV10": -7.7, "CCSD(T) on a cluster": -10.4, "HSE06-D3(BJ)": -8.0, "rev-vdW-DF2": -7.4, "RPBE": null, "ωB97M-V": -9.7}, "spread_in_decades": 3.0}, {"celsius": 300, "log10_per_second": {"r²SCAN+rVV10": -4.7, "CCSD(T) on a cluster": -6.9, "HSE06-D3(BJ)": null, "rev-vdW-DF2": null, "RPBE": null, "ωB97M-V": -6.4}}]}]}, "states": {"about": "All of these are r²SCAN+rVV10's, unless a key names another method. An atom's number is its place in the cell, and a bonded neighbour is any atom within about 1.3 times the sum of the covalent radii, which at a saddle can be a mere contact. Energies count from the surface before the step, with any arriving gas far away. An imaginary wavenumber is from DFT's curvature along a direction that the optimiser's model gave, so its size is a lower limit. Stiff vibrations are the harmonic ones above 1300 cm⁻¹, of the atoms around the reacting bonds alone. A slab's gap and edges are those of the whole thin slab at its k-points, surface states and underside included, so they aren't the material's own. Where a molecule has no bound empty level, its LUMO is a state of its box. The dipole is the whole cell's, and is positive where its positive end is on top.", "in_order": [{"state": "the surface before the step", "is": "a minimum", "lengths_Å": {"O124–H131": 0.97}, "stiff_vibrations_per_cm": [3472, 3598], "bonded_neighbours_Å": {"O124": "H131 0.97, Si89 1.64", "H131": "O124 0.97", "O137": "H144 0.98, Si89 1.62"}, "bader_charges_e": {"O124": -1.47, "H131": 0.64, "O137": -1.5}, "gap_eV": {"r²SCAN+rVV10": 6.47, "HSE06-D3(BJ)": 7.65}, "band_edges_from_the_vacuum_eV": {"r²SCAN+rVV10": {"highest_filled": -8.38, "lowest_empty": -1.91}, "HSE06-D3(BJ)": {"highest_filled": -9.3, "lowest_empty": -1.64}}, "dipole_e_Å": -0.06}, {"state": "the arriving gas", "is": "a molecule of AlC₃H₉", "lengths_Å": {"Al148–C149": 1.95}, "bonded_neighbours_Å": {"Al148": "C149 1.95, C153 1.95, C157 1.95", "C149": "H152 1.09, H151 1.09, H150 1.10, Al148 1.95"}, "bader_charges_e": {"Al148": 2.35, "C149": -0.75}, "homo_lumo_gap_eV": {"r²SCAN+rVV10": 5.74, "HSE06-D3(BJ)": 6.39}}, {"state": "the path's start", "is": "a minimum", "energy_eV": -1.05, "lengths_Å": {"H131–C149": 3.81, "Al148–O124": 3.46, "O124–H131": 0.98, "Al148–C149": 1.96, "Al148–O137": 2.0}, "bonded_neighbours_Å": {"O124": "H131 0.98, Si89 1.63", "H131": "O124 0.98", "O137": "H144 1.00, Si89 1.65, Al148 2.00", "Al148": "C149 1.96, C153 1.98, C157 2.00, O137 2.00", "C149": "H150 1.10, H151 1.10, H152 1.10, Al148 1.96"}, "bader_charges_e": {"O124": -1.47, "H131": 0.65, "O137": -1.57, "Al148": 2.41, "C149": -0.71, "sum over the atoms from the gas": 0.05}, "gap_eV": {"r²SCAN+rVV10": 4.15, "HSE06-D3(BJ)": 5.02}, "dipole_e_Å": -0.32}, {"state": "the saddle", "is": "a saddle", "energy_eV": -0.45, "lengths_Å": {"H131–C149": 1.39, "Al148–O124": 2.87, "O124–H131": 1.24, "Al148–C149": 2.09, "Al148–O137": 1.93}, "angles_deg": {"O124–H131–C149": 172, "Al148–C149–H131": 71, "H131–O124–Al148": 41, "C149–Al148–O124": 62}, "imaginary_wavenumber_per_cm": 958, "bonded_neighbours_Å": {"O124": "H131 1.24, Si89 1.58", "H131": "O124 1.24, C149 1.39", "O137": "H144 1.01, Si89 1.69, Al148 1.93", "Al148": "O137 1.93, C157 1.95, C153 1.96, C149 2.09", "C149": "H151 1.09, H152 1.09, H150 1.10, H131 1.39, Al148 2.09"}, "bader_charges_e": {"O124": -1.51, "H131": 0.47, "O137": -1.58, "Al148": 2.43, "C149": -0.67}, "gap_eV": {"r²SCAN+rVV10": 4.86, "HSE06-D3(BJ)": 5.76}, "dipole_e_Å": 0.03}, {"state": "the path's end", "is": "a minimum", "energy_eV": -2.21, "lengths_Å": {"H131–C149": 1.09, "Al148–O124": 1.82, "O124–H131": 2.83, "Al148–C149": 3.79, "Al148–O137": 2.03}, "bonded_neighbours_Å": {"O124": "Si89 1.60, Al148 1.82", "H131": "C149 1.09", "O137": "H144 1.00, Si89 1.68, Al148 2.03", "Al148": "O124 1.82, O137 2.03, C157 1.94, C153 1.95, Si89 2.60", "C149": "H131 1.09, H151 1.09, H152 1.09, H150 1.09"}, "bader_charges_e": {"O124": -1.66, "H131": -0.01, "O137": -1.57, "Al148": 2.44, "C149": 0.01}, "gap_eV": {"r²SCAN+rVV10": 4.67, "HSE06-D3(BJ)": 5.57}, "dipole_e_Å": -0.09}, {"state": "the surface after the step", "is": "a minimum", "lengths_Å": {"Al148–O124": 1.83, "Al148–O137": 2.02}, "bonded_neighbours_Å": {"O124": "Si89 1.60, Al148 1.83", "O137": "H144 1.00, Si89 1.68, Al148 2.02", "Al148": "O124 1.83, O137 2.02, C157 1.94, C153 1.95, Si89 2.59"}, "bader_charges_e": {"O124": -1.66, "O137": -1.57, "Al148": 2.44}, "gap_eV": {"r²SCAN+rVV10": 4.66, "HSE06-D3(BJ)": 5.56}, "band_edges_from_the_vacuum_eV": {"r²SCAN+rVV10": {"highest_filled": -6.63, "lowest_empty": -1.97}, "HSE06-D3(BJ)": {"highest_filled": -7.25, "lowest_empty": -1.69}}, "dipole_e_Å": -0.11}, {"state": "the leaving gas", "is": "a molecule of CH₄", "lengths_Å": {"H131–C149": 1.09}, "bonded_neighbours_Å": {"H131": "C149 1.09", "C149": "H152 1.09, H131 1.09, H150 1.09, H151 1.09"}, "bader_charges_e": {"H131": 0.0, "C149": 0.02}, "homo_lumo_gap_eV": {"r²SCAN+rVV10": 9.74, "HSE06-D3(BJ)": 10.18}}]}, "structures": {"about": "Positions in Å of the reacting groups and the atoms that hold them, with the vacuum along +z. The slab is periodic in its plane, so two bonded atoms may be printed a cell apart. The minima and saddles are r²SCAN+rVV10's.", "the path's start": "Si89 5.12 7.30 14.28; O124 4.21 8.29 15.20; H131 3.26 8.07 15.25; O137 5.59 6.01 15.19; H144 5.32 5.06 15.03; Al148 6.13 6.14 17.10; C149 4.44 5.70 17.99; H150 4.53 5.74 19.09; H151 4.09 4.69 17.75; H152 3.64 6.40 17.72; C153 6.79 8.01 17.20; H154 7.14 8.42 16.24; H155 7.63 8.10 17.89; H156 6.01 8.69 17.56; C157 7.54 4.72 17.17; H158 8.47 4.97 17.70; H159 7.10 3.88 17.72; H160 7.84 4.28 16.20", "the saddle": "Si89 5.12 7.40 14.32; O124 4.43 8.43 15.30; H131 4.05 7.92 16.37; O137 5.45 6.10 15.34; H144 5.32 5.12 15.14; Al148 5.34 6.51 17.23; C149 3.46 7.38 17.51; H150 3.75 7.39 18.57; H151 2.78 6.55 17.34; H152 2.86 8.29 17.40; C153 6.83 7.75 17.55; H154 6.97 8.48 16.75; H155 7.79 7.24 17.71; H156 6.65 8.33 18.46; C157 5.22 4.78 18.12; H158 5.20 4.91 19.20; H159 4.32 4.22 17.85; H160 6.07 4.14 17.89", "the path's end": "Si89 5.19 7.34 14.29; O124 4.58 8.26 15.44; H131 2.58 10.06 16.34; O137 5.60 6.07 15.30; H144 5.42 5.09 15.19; Al148 4.89 7.16 16.86; C149 2.41 9.97 17.41; H150 3.37 9.98 17.93; H151 1.89 9.03 17.60; H152 1.80 10.80 17.76; C153 6.46 7.73 17.86; H154 7.19 8.26 17.23; H155 6.99 6.89 18.33; H156 6.20 8.41 18.67; C157 3.39 6.16 17.58; H158 2.98 6.61 18.49; H159 2.57 6.08 16.86; H160 3.68 5.14 17.85"}, "run_times": ["search for the step's paths with the learned potential PET-MAD and D3(BJ) (160 atoms): 6,506 s on 16 vCPUs (Intel Xeon).", "first guesses at the step's saddles with the learned potential PET-MAD and D3(BJ) (160 atoms): 911 s on 16 vCPUs (AMD EPYC).", "searches for saddles and their ends with a learned potential, and not DFT, 3 runs (160 atoms): 42 to 227 s each on one shared H100.", "turning groups about their bonds, with no energies: 3 s on 4 vCPUs (Intel Xeon).", "relaxations with a learned potential, and not DFT, 2 runs (155 to 160 atoms): 45 to 49 s each on one shared H100.", "checks of the proposed structures with the learned potential PET-MAD and D3(BJ), 2 runs (160 atoms): 50 to 202 s each on 8 vCPUs (Intel Xeon).", "r²SCAN+rVV10 relaxation in our DFT code, with the learned potential PET-MAD choosing the steps, 10 runs (147 to 160 atoms): 45 to 214 s each on 16 vCPUs (AMD EPYC, Intel Xeon).", "r²SCAN+rVV10 single point in our DFT code, with a search for lower electronic states, 13 runs (147 to 160 atoms): 42 to 207 s each on 16 vCPUs (AMD EPYC, Intel Xeon, Intel Xeon 6975P-C).", "r²SCAN+rVV10 relaxation of a molecule in our DFT code, with the learned potential PET-MAD choosing the steps, 3 runs (5 to 13 atoms): 16 to 27 s each on 8 vCPUs (AMD EPYC).", "r²SCAN+rVV10 single point of a molecule in our DFT code, with a search for lower electronic states, 3 runs (5 to 13 atoms): 23 to 34 s each on 8 vCPUs (AMD EPYC, AMD EPYC 9755).", "r²SCAN+rVV10 search for saddles and their ends in our DFT code, with the learned potential PET-MAD choosing the steps (160 atoms): 1,768 s on 16 vCPUs (AMD EPYC).", "search for the lowest product with the learned potential PET-MAD and D3(BJ) (160 atoms): 856 s on 16 vCPUs (AMD EPYC).", "rev-vdW-DF2 single point in our DFT code, with a search for lower electronic states, 2 runs (147 to 155 atoms): 58 to 234 s each on 16 vCPUs (AMD EPYC, Intel Xeon).", "RPBE single point in our DFT code, with a search for lower electronic states, 2 runs (147 to 155 atoms): 33 to 38 s each on 16 vCPUs (Intel Xeon).", "HSE06-D3(BJ) single point in our DFT code, with a search for lower electronic states, 2 runs (147 to 155 atoms): 133 to 433 s each on 16 vCPUs (AMD EPYC, Intel Xeon).", "ωB97M-V single point in our DFT code, with a search for lower electronic states, 2 runs (147 to 155 atoms): 541 to 600 s each on 16 vCPUs (AMD EPYC).", "rev-vdW-DF2 single point of a molecule in our DFT code, with a search for lower electronic states, 2 runs (5 to 13 atoms): 18 to 19 s each on 8 vCPUs (AMD EPYC).", "RPBE single point of a molecule in our DFT code, with a search for lower electronic states, 2 runs (5 to 13 atoms): 9 to 10 s each on 8 vCPUs (AMD EPYC).", "HSE06-D3(BJ) single point of a molecule in our DFT code, with a search for lower electronic states, 2 runs (5 to 13 atoms): 17 to 23 s each on 8 vCPUs (AMD EPYC).", "ωB97M-V single point of a molecule in our DFT code, with a search for lower electronic states, 2 runs (5 to 13 atoms): 50 to 65 s each on 8 vCPUs (AMD EPYC).", "rev-vdW-DF2 single points on 4 structures in our DFT code, with a search for lower electronic states (160 atoms): 288 s on 16 vCPUs (AMD EPYC 9755).", "RPBE single points on 4 structures in our DFT code, with a search for lower electronic states (160 atoms): 164 s on 16 vCPUs (Intel Xeon).", "HSE06-D3(BJ) single points on 4 structures in our DFT code, with a search for lower electronic states (160 atoms): 1,464 s on 16 vCPUs (Intel Xeon).", "ωB97M-V single points on 4 structures in our DFT code, with a search for lower electronic states (160 atoms): 3,103 s on 16 vCPUs (Intel Xeon).", "r²SCAN+rVV10 force constants by finite differences in our DFT code, 5 runs (147 to 160 atoms): 271 to 2,066 s each on 16 vCPUs (AMD EPYC, AMD EPYC 9755, Intel Xeon).", "r²SCAN+rVV10 force constants by finite differences in our DFT code, 2 runs (5 to 13 atoms): 90 to 294 s each on 8 vCPUs (AMD EPYC).", "single points of a molecule or a capped cluster in HSE06-D3(BJ), ωB97M-V, r²SCAN+rVV10, in a triple-zeta basis, in our DFT code, 7 runs (5 to 22 atoms): 4 to 19 s each on 8 vCPUs (AMD EPYC, AMD EPYC 9755).", "CCSD(T) of a molecule or a capped cluster in a triple-zeta basis, with MP2 in a quadruple-zeta one, in our DFT code, 3 runs (5 to 13 atoms): 5 to 37 s each on 8 vCPUs (AMD EPYC, AMD EPYC 9755).", "CCSD(T) of a molecule or a capped cluster in a triple-zeta basis, with MP2 in a quadruple-zeta one, in our DFT code, 4 runs (17 to 22 atoms): 50 to 150 s each on 16 vCPUs (AMD EPYC, AMD EPYC 9755, Intel Xeon, Intel Xeon 6975P-C)."]}